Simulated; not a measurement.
{"property": "formation energy and charge levels of a defect in a 2D semiconductor or insulator", "host": "monolayer SnSe (puckered)", "formula": "SnSe", "defect": "an adatom of H", "symbol": "H_ad", "series": ["Adatoms on monolayer SnSe, with what is put in changing", "Monolayers with H as an adatom, with the host changing"], "method": "Plane-wave PAW DFT in our DFT code, on a free-standing monolayer that repeats only in its plane, with no symmetry and no vibrations. r²SCAN+rVV10 made 104 rough relaxations in a cell of 48 sites at one k-point, from different sites, remade bonds, random moves and net spins, and from the lowest neutral shapes among 120 relaxations in the learned potential PET-MAD and in another. r²SCAN+rVV10 relaxed the lowest few at each charge in the main cell of 100 sites at Γ, and HSE06, which has no dispersion here, relaxed the lowest few of those, and each charge's shape at the next. r²SCAN+rVV10 also tried HSE06's lowest. rev-vdW-DF2 relaxed only r²SCAN+rVV10's lowest, or failing that HSE06's. Each of these three functionals has its own lattice, which is held. Forces were brought under 0.025 eV/Å. The charges from −2 to +2 were tried. The screened hybrid is a single point on HSE06's structure. It is r²SCAN with a share of exact exchange that follows the sheet's calculated screening, from 7% at short range to 100% at long range. Spin–orbit coupling is only in the values that name it, which are single points with any moment along the normal. Each listed charge's lowest state in the main cell was tested by our DFT code's search for lower electronic states. A charged cell is corrected to a lone defect by our own form of the dielectric-slab correction (after Komsa and others, Phys. Rev. X 4, 031044), with r²SCAN+rVV10's static polarisabilities and the far atoms' potentials.", "lab_check_and_known_error": "This kind missed its lab check for levels, sites and ionisation energies, and passed it for the type of doping. The levels were measured by tunnelling in Mo and W dichalcogenides on substrates, while these sheets are free, and are themselves uncertain by 0.1 to 0.35 eV. With spin–orbit shifts added, HSE06's one-electron levels missed 21 measured depths by 0.30 eV on average (14% of the gap, against a mark of 10%), mostly by being shallower, and ordered 87% of clearly different pairs rightly. Its charge transition levels missed 12 by 0.29 eV (15%), the screened hybrid's by 0.27 (14%), and both ordered only 55% rightly. HSE06 had the measured type of doping in 24 of 26 cases, and the site, shape or spin in 10 of 14, some of them measured on thicker crystals, and two hosts' ionisation energies missed by 3% on average. Before doubtful measurements were set aside those were 25 of 29, 10 of 15 and, for three hosts, 6%. No formation energy was checked against a measurement. In r²SCAN+rVV10, and mostly in Mo and W dichalcogenides, a cell about twice as large moved formation energies and levels by 0.02 eV on average (under 1% of the mean energy or gap), though a shallow carrier's can move by 0.2. In that functional VASP repeated 49 formation energies to 0.02 eV on average (0.7% of their mean size), and 99 levels to under 0.01 eV (0.3% of the gap). In 59 cases from across this kind, a search with three times the starts found an HSE06 state that was over 0.1 eV lower (4% of a typical gap) at 10 of 195 charges, by up to 0.85 eV, though at none in a Mo or W dichalcogenide.", "definitions": "A defect counts as named while its guests stay near their sites and no other atom leaves its own by most of a bond. Other defects of the same atoms, such as swaps, weren't searched in full. Charge transition levels are thermodynamic, between the lowest shapes and spins found at each charge, and include the weakly screened energy of charging a sheet in vacuum. Of the band gaps, only the screened hybrid's and G₀W₀'s have that energy too, so a level just beyond another method's edge (a negative depth) can be inside a free sheet's gap. The screened hybrid's depths can be a few tenths of an eV too large, as its gap is mostly wider than G₀W₀'s and lacks spin–orbit coupling. A substrate or a dielectric would narrow the gap, and make donors and acceptors shallower. A carrier spreads over the cell if its mean weight on the outer half of the atoms is over 60% of that on all. A charge that is only such a carrier isn't counted, and a method that doesn't hold a charge has no value for its levels. A defect that is positive at mid-gap acts as a donor, and one that is negative as an acceptor, while a neutral one may still be a deep trap. There two charges are given where a level lies within 0.1 eV, and a neutral defect's spread carrier counts as given up. The screening length is 2π times the in-plane polarisability. One-electron levels are Kohn–Sham eigenvalues above that method's valence band, aligned by the far atoms with no charge correction. They're among the ten bands on either side of the last filled one, less those that spread over the cell. Without spin or spin–orbit coupling each holds two electrons. HSE06's solid reservoirs have r²SCAN+rVV10's cells, which are scaled to its own minimum unless they hold layers, chains or molecules. In a limit that is rich in one of the host's elements, the monolayer sets the other's, and no further compound is considered. A method in which the monolayer is unstable against its elements has no such limits. Heights count from the bent sheet, and nearest atoms are in Å from the defect's middle, with z along the normal. Moments are Hirshfeld's. A small v is a vacancy.", "notes": ["At the charge +2, r²SCAN+rVV10 didn't hold a further hole at the defect.", "At the charge -2, r²SCAN+rVV10 didn't hold a further electron at the defect."], "host_values": {"lattice_constants_Å": {"HSE06": [4.196, 4.51], "r²SCAN+rVV10": [4.168, 4.492], "rev-vdW-DF2": [4.267, 4.393]}, "bonds_in_HSE06_Å": {"Sn–Se": [2.69, 2.82]}, "band_gap_eV": {"HSE06": 1.6, "screened hybrid": 2.19, "r²SCAN+rVV10": 1.39, "rev-vdW-DF2": 1.01, "r²SCAN+rVV10 with spin–orbit coupling": 1.3, "G₀W₀ from r²SCAN, on HSE06's structure": 2.22}, "valence_band_from_the_vacuum_eV": {"HSE06": -4.77, "screened hybrid": -5.08, "r²SCAN+rVV10": -4.65, "rev-vdW-DF2": -4.53, "r²SCAN+rVV10 with spin–orbit coupling": -4.64}, "static_screening_length_in_r²SCAN+rVV10_Å": 116.7, "carriers_trapped_by_the_perfect_sheet": {"about": "In the same cells and methods, the sheet with no defect was searched for a pair of holes or of electrons that traps itself, from joined atoms and broken bonds, and in HSE06 for a single carrier, from a few distortions. A positive depth means that they are lower trapped than in the band, and a negative one that the state is metastable. No barrier to trapping was calculated, and none of this was checked against a measurement.", "states": [{"carriers": "two electrons", "structure_in_HSE06": "Of the host's atoms, these have drawn together: Se–Sn from 3.37 to 2.87 Å, Se–Sn from 3.37 to 2.95 Å and Sn–Sn from 4.20 to 3.13 Å. Of the host's atoms, these have drawn apart: Se–Sn from 2.82 to 3.43 Å (×2). The sheet bends by 0.4 Å across the cell.", "transition": "(0/-2)", "below_the_conduction_band_eV": {"HSE06": -0.22, "screened hybrid": 0.1, "r²SCAN+rVV10": -0.31}}]}, "formation_energy_eV_per_formula_unit": {"HSE06": -0.79, "r²SCAN+rVV10": -0.65, "rev-vdW-DF2": -0.69}}, "formation_energy_when_neutral_eV": {"from H₂ gas": {"HSE06": 1.29, "r²SCAN+rVV10": 1.17, "rev-vdW-DF2": 1.16}}, "energy_released_as_the_free_neutral_atom_joins_the_sheet_eV": {"HSE06": 0.97, "r²SCAN+rVV10": 1.17, "rev-vdW-DF2": 1.27}, "charge_with_the_Fermi_level_at_mid_gap": {"HSE06": "+1 or -1", "screened hybrid": "+1 or -1", "r²SCAN+rVV10": "+1 or -1", "rev-vdW-DF2": "0"}, "charges_stable_within_the_gap": {"HSE06": [1, -1], "screened hybrid": [1, -1]}, "charge_transition_levels": [{"transition": "(+1/0)", "from_the_vacuum_eV": {"HSE06": -3.76, "screened hybrid": -3.86, "r²SCAN+rVV10": -3.94, "rev-vdW-DF2": -4.19, "r²SCAN+rVV10 with spin–orbit coupling": -3.94}, "above_the_valence_band_eV": {"HSE06": 1.02, "screened hybrid": 1.22, "r²SCAN+rVV10": 0.72, "rev-vdW-DF2": 0.35, "r²SCAN+rVV10 with spin–orbit coupling": 0.7}, "below_the_conduction_band_eV": {"HSE06": 0.58, "screened hybrid": 0.97, "r²SCAN+rVV10": 0.67, "rev-vdW-DF2": 0.67, "r²SCAN+rVV10 with spin–orbit coupling": 0.6}, "notes_on_the_results": {"caution": ["In HSE06 the charge 0 is never the lowest (negative U)."]}}, {"transition": "(0/-1)", "from_the_vacuum_eV": {"HSE06": -4.1, "screened hybrid": -4.14, "r²SCAN+rVV10": -4.06, "rev-vdW-DF2": -3.91, "r²SCAN+rVV10 with spin–orbit coupling": -4.06}, "above_the_valence_band_eV": {"HSE06": 0.67, "screened hybrid": 0.94, "r²SCAN+rVV10": 0.6, "rev-vdW-DF2": 0.63, "r²SCAN+rVV10 with spin–orbit coupling": 0.59}, "below_the_conduction_band_eV": {"HSE06": 0.93, "screened hybrid": 1.25, "r²SCAN+rVV10": 0.79, "rev-vdW-DF2": 0.39, "r²SCAN+rVV10 with spin–orbit coupling": 0.71}, "notes_on_the_results": {"caution": ["In HSE06 the charge 0 is never the lowest (negative U)."]}}, {"transition": "(+1/-1)", "from_the_vacuum_eV": {"HSE06": -3.93, "screened hybrid": -4.0, "r²SCAN+rVV10": -4.0, "rev-vdW-DF2": -4.05, "r²SCAN+rVV10 with spin–orbit coupling": -4.0}, "above_the_valence_band_eV": {"HSE06": 0.85, "screened hybrid": 1.08, "r²SCAN+rVV10": 0.66, "rev-vdW-DF2": 0.49, "r²SCAN+rVV10 with spin–orbit coupling": 0.64}, "below_the_conduction_band_eV": {"HSE06": 0.75, "screened hybrid": 1.11, "r²SCAN+rVV10": 0.73, "rev-vdW-DF2": 0.53, "r²SCAN+rVV10 with spin–orbit coupling": 0.66}}], "agreement_of_the_methods": "HSE06, r²SCAN+rVV10 and rev-vdW-DF2 agree on the sign of the formation energy from the elements, and span 0.13 eV, or 10% of the largest. HSE06, screened hybrid, r²SCAN+rVV10 and rev-vdW-DF2 disagree on its charge at mid-gap, though a level lies close to there. From the vacuum, the 4 functionals' (+1/0) levels span 0.43 eV, or 27% of HSE06's gap. From the vacuum, the 4 functionals' (0/-1) levels span 0.23 eV, or 14% of HSE06's gap. From the vacuum, the 4 functionals' (+1/-1) levels span 0.12 eV, or 7% of HSE06's gap.", "states": [{"charge": 1, "method": "HSE06", "net_spin_μB": 0, "structure": "One H lies 1.08 Å beyond the sheet's outer plane of atoms, in line with a site of Se on the sheet's far side along the normal, with 1 Sn at 1.70 Å.", "Bader_charges_e": ["H -0.26"], "one_electron_levels_in_the_gap_eV": {"HSE06": [], "r²SCAN+rVV10 with spin–orbit coupling": []}, "charge_correction_eV": 0.44, "nearest_atoms": ["H 0.00 0.00 2.47", "Sn 0.00 -1.02 1.12", "Se 2.12 2.03 1.20", "Se -2.12 2.03 1.20", "Se 2.09 -2.50 1.24", "Se -2.09 -2.50 1.24", "Se 0.00 -0.17 -1.26", "Sn 0.00 3.90 1.41"], "next_states_found": [{"higher_by_eV": {"HSE06": 0.13}, "net_spin_μB": 0, "structure": "One H lies 0.57 Å beyond the sheet's outer plane of atoms, leaning from its nearest atom, with 1 Se at 1.48 Å."}]}, {"charge": 0, "method": "HSE06", "net_spin_μB": 1, "structure": "One H lies 1.74 Å beyond the sheet's outer plane of atoms, in line with a site of Sn along the normal, with 1 Sn at 1.78 Å.", "largest_moments_μB": ["Sn 0.29", "Se 0.24", "H 0.15"], "Bader_charges_e": ["H -0.34"], "one_electron_levels_in_the_gap_eV": {"HSE06": ["0.36: up, filled, 50% on Se, 40% on Sn, 10% on H", "1.20: down, empty, 44% on Sn, 42% on Se, 14% on H"], "r²SCAN+rVV10 with spin–orbit coupling": ["0.34: filled", "0.84: empty"]}, "nearest_atoms": ["H 0.00 0.00 3.07", "Sn 0.00 -0.19 1.30", "Se 2.05 -1.99 1.22", "Se -2.05 -1.99 1.22", "Se 2.04 2.34 1.07", "Se -2.04 2.34 1.07"], "next_states_found": [{"higher_by_eV": {"HSE06": 0.18}, "net_spin_μB": 1, "structure": "One H lies 1.00 Å beyond the sheet's outer plane of atoms, in line with a site of Se on the sheet's far side along the normal, with 1 Sn at 1.74 Å."}, {"higher_by_eV": {"HSE06": 0.42}, "net_spin_μB": 1, "structure": "One H lies 0.33 Å beyond the sheet's outer plane of atoms, bridging two atoms, with 2 Sn at 1.95 Å. The sheet bends by 0.5 Å across the cell."}]}, {"charge": -1, "method": "HSE06", "net_spin_μB": 0, "structure": "One H lies 0.34 Å beyond the sheet's outer plane of atoms, bridging two atoms, with 2 Sn at 1.95 Å. The sheet bends by 0.4 Å across the cell.", "Bader_charges_e": ["H -0.45"], "one_electron_levels_in_the_gap_eV": {"HSE06": [], "r²SCAN+rVV10 with spin–orbit coupling": []}, "charge_correction_eV": 0.43, "nearest_atoms": ["H 0.00 0.00 2.12", "Sn 1.79 -0.75 2.01", "Sn -1.80 -0.75 2.01", "Se 0.00 2.52 1.48", "Se 0.00 -2.84 1.56", "Se 1.98 -0.19 -0.61", "Se -1.97 -0.19 -0.61", "Sn 0.00 1.72 -1.07"], "next_states_found": [{"higher_by_eV": {"HSE06": 0.03}, "net_spin_μB": 0, "structure": "One H lies 2.14 Å beyond the sheet's outer plane of atoms, leaning from its nearest atom, with 1 Sn at 1.81 Å. Of the host's atoms, these have drawn apart: Se–Sn from 2.69 to 3.80 Å."}]}], "lowest_neutral_shapes_of_the_search": [{"method": "r²SCAN+rVV10, roughly, in the small cell", "above_the_lowest_eV": 0.0, "net_spin_μB": 1, "structure": "One H lies 1.75 Å beyond the sheet's outer plane of atoms, in line with a site of Sn along the normal, with 1 Sn at 1.78 Å."}, {"method": "r²SCAN+rVV10, roughly, in the small cell", "above_the_lowest_eV": 0.25, "net_spin_μB": 1, "structure": "One H lies 1.47 Å beyond the sheet's outer plane of atoms, in line with a site of Se along the normal, with 1 Se at 1.50 Å. Of the host's atoms, these have drawn apart: Se–Sn from 2.69 to 3.32 Å."}, {"method": "r²SCAN+rVV10, roughly, in the small cell", "above_the_lowest_eV": 0.38, "net_spin_μB": 1, "structure": "One H lies 0.10 Å beyond the sheet's outer plane of atoms, bridging two atoms, with 1 Se at 1.81 Å and 1 Sn at 1.90 Å. Of the host's atoms, these have drawn together: Se–Sn from 3.36 to 2.93 Å. Of the host's atoms, these have drawn apart: Se–Sn from 2.81 to 3.69 Å."}, {"method": "r²SCAN+rVV10, roughly, in the small cell", "above_the_lowest_eV": 0.56, "net_spin_μB": 1, "structure": "One H lies 0.03 Å beyond the sheet's outer plane of atoms, bridging two atoms, with 2 Sn at 1.94 and 2.02 Å. Of the host's atoms, these have drawn together: Se–Sn from 3.36 to 2.74 Å. Of the host's atoms, these have drawn apart: Se–Sn from 2.81 to 3.76 Å."}], "run_times": ["r²SCAN+rVV10 single point in our DFT code (48 atoms): 23 s on 4 vCPUs (AMD EPYC).", "r²SCAN+rVV10 rough relaxations of the search, up to eight in turn, in our DFT code, 18 runs (49 atoms): 178 to 11,929 s each on 4 vCPUs (AMD EPYC, Intel Xeon).", "relaxations with a learned potential, and not DFT (49 atoms): 11 s on one shared H100.", "relaxations with the learned potential PET-MAD, and not DFT (49 atoms): 112 s on 16 vCPUs (AMD EPYC).", "r²SCAN+rVV10 single point in our DFT code, 5 runs (100 to 101 atoms): 46 to 203 s each on 16 vCPUs (AMD EPYC, Intel Xeon).", "r²SCAN+rVV10 relaxation in our DFT code, 11 runs (101 atoms): 103 to 445 s each on 16 vCPUs (AMD EPYC, Intel Xeon).", "HSE06 single point in our DFT code (100 atoms): 19 s on one H200.", "HSE06 relaxation in our DFT code, 9 runs (101 atoms): 14 to 36 s each on one H200.", "r²SCAN+rVV10 rough relaxations of the search, up to eight in turn, in our DFT code (49 atoms): 525 s on 16 vCPUs (Intel Xeon).", "HSE06 search for a lower electronic state in our DFT code, 3 runs (101 atoms): 43 to 53 s each on one H200.", "r²SCAN+rVV10 search for a lower electronic state in our DFT code, in which at least one calculation stopped for want of memory, 2 runs (101 atoms): 199 to 432 s each on 16 vCPUs (AMD EPYC, Intel Xeon).", "r²SCAN+rVV10 search for a lower electronic state in our DFT code, 2 runs (101 atoms): 12 to 15 s each on one H200.", "screened hybrid single point in our DFT code (100 atoms): 42 s on one H200.", "screened hybrid single point with a search for a lower electronic state in our DFT code, 3 runs (101 atoms): 55 to 135 s each on one H200.", "rev-vdW-DF2 single point in our DFT code (100 atoms): 72 s on 16 vCPUs (Intel Xeon).", "rev-vdW-DF2 relaxation with a search for a lower electronic state in our DFT code, 3 runs (101 atoms): 159 to 440 s each on 16 vCPUs (AMD EPYC, Intel Xeon).", "r²SCAN+rVV10 spin–orbit single point in our DFT code (100 atoms): 14 s on one H200.", "r²SCAN+rVV10 spin–orbit single point with a search for a lower electronic state in our DFT code, 3 runs (101 atoms): 14 to 37 s each on one H200.", "r²SCAN+rVV10 search for a lower electronic state in our DFT code, 2 runs (101 atoms): 429 to 664 s each on 16 vCPUs (Intel Xeon).", "HSE06 search for a lower electronic state in our DFT code, in which at least one calculation stopped for want of memory (101 atoms): 2,358 s on 16 vCPUs (AMD EPYC 9755).", "HSE06 search for a lower electronic state in our DFT code (101 atoms): 61 s on one H100."]}